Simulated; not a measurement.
{"formula": "Li4RhH5", "space_group": "I4/mmm", "property": "Seebeck coefficient against doping and temperature", "of": {"carriers": "holes"}, "method": {"name": "Boltzmann equation at a constant relaxation time, on HSE06's bands with spin–orbit coupling, as our own script fitted them to its levels and r²SCAN's", "program": "The DFT code and BoltzTraP2 26.3.1", "known_error": "In our tests on five undoped semimetals at 300 K, it had the wrong sign in two, and missed the measured coefficients by 8 to 79 μV/K, while it gave another, Fe₂VAl, a false gap of about 1 eV. In later tests with the DFT code on ScAs and WSi₂, whose bands overlap by over 1 eV, it had the right signs, and missed their small coefficients by up to 7 μV/K. Our only test on a doped crystal whose bands overlap by over 0.1 eV in r²SCAN was Cu₃SbSe₄, which is really a semiconductor, and there it missed measured coefficients by up to 370 μV/K."}, "notes": ["Each mass is that of one parabolic band with as many holes and the same conductivity or Seebeck coefficient. Those are of the holes alone, and count the undoped crystal's own among them.", "The values without an axis are for grains of all orientations side by side.", "While one sign of carrier conducts, the coefficient depends on how the relaxation time changes with energy, and not on its length. The second set of values has scattering in proportion to the density of states, which in doped crystals missed measurements by more, nearly always falling short, and sometimes had the wrong sign. Among undoped semimetals it had the measured sign in CoSi, NbP, NbAs, TaAs and ScAs, but on r²SCAN's bands not in Fe₂VAl.", "Doping only moves the Fermi level in the static crystal's bands, which is crude at 10²¹ per cm³. Phonon drag and polarons are left out, and whether the crystal can be so doped or so heated isn't calculated.", "The remaining notes are on the crystal's structure and ground state.", "Another structure of this formula, one from Alexandria in space group I4/m, lies 56 meV per atom below the crystal.", "A real form can lie above another if it is made at high pressure or temperature. DFT can also misrank two forms, as r²SCAN puts rutile above anatase, and hcp Co above bcc."], "caution": "Some of these results are doubtful; see the notes after them.", "structure": {"cell": {"a": 6.497, "c": 3.911}, "sites": [["Li", "8i", 0.2894, 0, 0], ["Rh", "2b", 0, 0, 0.5], ["H", "2a", 0, 0, 0], ["H", "8j", 0.2311, 0.5, 0]], "relaxed_in": "r²SCAN", "starting_structure": "a calculated one from the Materials Project"}, "values": {"seebeck_coefficient_microvolt_per_K": null}, "ground_state": {"method": "r²SCAN", "program": "dft", "energy_above_hull_meV_per_atom": 79, "magnetic_order": "none"}, "notes_on_the_results": {"notes": ["The interpolation puts a band edge 40 meV beyond every calculated level, which is more than our check allows. So the figures are only a guide, and aren't counted as this crystal's values.", "The bands are r²SCAN's, corrected by a fit to HSE06's own levels at 87 k-points. Near the edges the fit misses a point that is left out of it by about 23 meV, on average.", "The bands have an overlap of 2.09 eV, against an overlap of 2.03 eV in r²SCAN with spin–orbit coupling. A narrow gap or an overlap can change much with the method, and these results with it.", "Within 0.3 eV of their top, the valence bands have maxima at a point near k = (0.5, 0.5, 0.13) (4 valleys). Here k is in the reciprocal axes of the conventional cell. Near the conduction band's bottom the fit misses one of HSE06's own levels by 70 meV. Valleys with a barrier of under 15 meV between them count as one.", "BoltzTraP2 interpolated the bands from 835 k-points that symmetry leaves distinct, and misses further points in and around the overlap by about 4 meV.", "If the real crystal has a gap, even HSE06 may leave it too narrow or closed, since the structure was relaxed without one, which can move the bonds that set it.", "The undoped crystal's own electrons and holes change the coefficient by 10 μV/K or more up to 10²¹ per cm³ at 300 K, up to 10²¹ at 600 K and up to 10²¹ at 900 K, and the second set's often at heavier doping and lower temperature too. Those values, of which some even have their sign reversed, hang on the overlap, and on giving electrons and holes the same relaxation time.", "The undoped values hang on the overlap, and the coefficient above all on the assumption that electrons and holes have the same relaxation time.", "The highest power factor is sought among the dopings of 10¹⁷ to 10²¹ per cm³ that give the coefficient the carriers' own sign, and leave the Fermi level within 0.5 eV of the overlap. At 300, 600 and 900 K it is still rising at one of those limits. At 300, 600 and 900 K its coefficient is under 100 μV/K in size, so the carriers' own conduction of heat would leave a poor thermoelectric.", "The remaining notes are on the crystal's structure and ground state.", "The crystal's relaxation began in space group Cmcm with 20 atoms in the primitive cell, and ended within 0.03 Å of the higher symmetry of space group I4/mmm."]}, "run_times": {"this_property": ["r²SCAN+SOC single point with band energies, 8 runs (10 atoms, 768 k-points): from 5 s (bands at 10 k-points) to 14 s (bands at 256 k-points) on 16 vCPUs (AMD EPYC), summing to 66 s.", "Gaussian-process model of a hybrid's correction to the bands, 5 runs: 1 to 2 s each on 4 vCPUs (AMD EPYC), summing to 9 s.", "HSE06+SOC single point with band energies, 4 runs (10 atoms, 6×6×6 k-mesh, light settings): from 32 s to 39 s (both of those: bands at 13 k-points) on 16 vCPUs (AMD EPYC), summing to 2.4 min.", "BoltzTraP2, band interpolation and Boltzmann transport (10 atoms, 3 bands, 835 irreducible k-points): 41 s on 4 vCPUs (AMD EPYC).", "BoltzTraP2, band interpolation and search for valleys (10 atoms, 3 bands, 835 irreducible k-points): 35 s on 4 vCPUs (AMD EPYC).", "Together these used 62 vCPU-minutes."]}}